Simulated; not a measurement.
{"formula": "CoSeCl", "space_group": "P2_1/m", "property": "band gap", "method": {"name": "HSE06, without phonons or spin–orbit coupling, but for the values that name the coupling", "program": "dft", "known_error": "In our tests on eight compounds of Cr, Fe, Co or Ni without moments, HSE06's gap was always wider than the measured one, by 0.5 to 2.3 eV, about as much as it lay above plain r²SCAN's."}, "notes": ["If this gap lies between the filled and the empty d levels of Co, HSE06 may overstate it, since in pyrite it sets such levels over 1 eV farther apart than GW does (Zhang and Jiang, 2021, Front. Chem. 9, 747972).", "HSE06's band edges were sought on its k-mesh, at points where the ground state's bands lie at or near their edges, and where its own levels pointed to a narrower gap. So a place that symmetry doesn't fix is usually taken from those bands, and is only rough.", "Coordinates of k are in the reciprocal axes of the conventional cell."], "caution": "The crystal's structure or ground state is in some doubt; see the notes after the results.", "values": {"band_gap_eV": 2.07, "gap_type": "indirect", "valence_top_at": "near k = (0.25, 0, −0.25)", "conduction_bottom_at": "zone-boundary point k = (0.5, 0, 0)", "least_direct_gap_eV": 2.47, "least_direct_gap_at": "near k = (0.28, 0.23, −0.53)", "band_gap_with_spin_orbit_eV": 2.06}, "structure": {"cell": {"a": 5.987, "b": 3.339, "c": 7.01, "beta": 125.75}, "sites": [["Co", "2e", 0.2503, 0.25, 0.0011], ["Se", "2e", 0.7751, 0.25, 0.7843], ["Cl", "2e", 0.7329, 0.25, 0.2281]], "relaxed_in": "r²SCAN+rVV10", "starting_structure": "a calculated one from the Alexandria database"}, "ground_state": {"method": "r²SCAN+rVV10", "program": "dft", "energy_above_hull_meV_per_atom": 71, "band_gap_eV": 1.03, "magnetic_order": "none"}, "notes_on_the_results": {"notes": ["The gap with spin–orbit coupling is HSE06's, less the 0.01 eV that the coupling takes from the gap in r²SCAN on this structure.", "The remaining notes are on the crystal's structure and ground state.", "The crystal's relaxation moved far from the starting structure."]}, "run_times": {"this_property": ["HSE06 single point with band energies, 2 runs (6 atoms, 128 k-points): 15 s (bands at 2 k-points) and 15 s (bands at 1 k-point) on 16 vCPUs (Intel Xeon).", "r²SCAN single point, 2 runs (6 atoms): 7 s (80 k-points) and 13 s (336 k-points) on 4 vCPUs (Intel Xeon).", "r²SCAN single point with band energies, 3 runs (6 atoms, 80 k-points): from 6 s (bands at 22 k-points) to 13 s (bands at 162 k-points) on 4 vCPUs (Intel Xeon), summing to 26 s.", "r²SCAN+SOC single point with band energies (6 atoms, 80 k-points, with a search for the band edges over many further k-points): 9 s on 16 vCPUs (Intel Xeon).", "Together these used 13 vCPU-minutes.", "Of these, the runs added for a study of the band edges with spin–orbit coupling (methods run: r²SCAN, r²SCAN+SOC) used 5.5 vCPU-minutes.", "A calculation may also rest on runs that weren't added for it."]}}